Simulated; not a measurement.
{"formula": "C16H12ClN3S", "space_group": "P-1", "property": "effective masses", "method": {"name": "r²SCAN+rVV10 without spin–orbit coupling or phonons, as the bare bands' conductivity masses, averaged over each edge's carriers at 300 K", "program": "The DFT code and BoltzTraP2 26.3.1"}, "notes": ["A carrier's mass is the harmonic mean over directions.", "The distance to the next band is the least at one k-point, among the states within 0.1 eV of the edge.", "A density-of-states mass gives the effective density of states at 300 K, and can lie under the conductivity mass where a band isn't parabolic.", "Values are capped at 50 mₑ. A heavier mass is only rough, and the interpolation's noise can make it far too light.", "Coordinates of k are in the reciprocal axes of the conventional cell.", "The remaining notes are on the crystal's structure and ground state.", "In a crystal of molecules, the gap in r²SCAN+rVV10 was typically 35 to 45% narrower than by G₀W₀ in our tests."], "values": {"electron_mass_mₑ": 12, "electron_masses_by_direction_mₑ": {"at 7° from [110]": 4.8, "at 16° from [1−10]": 36, "normal to the ab plane": "over 50"}, "electron_density_of_states_mass_mₑ": 9.7, "effective_density_of_conduction_states_at_300_K_per_cm3": 7.5e+20, "conduction_bottom_at": "zone-boundary point k = (0, 0.5, 0)", "distance_to_the_next_conduction_band_eV": 0.02, "hole_mass_mₑ": 3.1, "hole_masses_by_direction_mₑ": {"at 5° from [11−1]": 1.5, "at 20° from [111]": 4.0, "at 24° from [1−10]": 28}, "hole_density_of_states_mass_mₑ": 4.0, "effective_density_of_valence_states_at_300_K_per_cm3": 2e+20, "valence_top_at": "zone-boundary point k = (0, 0.5, 0)", "distance_to_the_next_valence_band_eV": 0.2}, "structure": {"cell": {"a": 5.729, "b": 8.558, "c": 14.636, "alpha": 100.68, "beta": 91.04, "gamma": 101.85}, "sites": [["C", "2i", 0.041, 0.0325, 0.2056], ["C", "2i", 0.0708, 0.9548, 0.2841], ["C", "2i", 0.0774, 0.1728, 0.0779], ["C", "2i", 0.0967, 0.2085, 0.6052], ["C", "2i", 0.1285, 0.8108, 0.4389], ["C", "2i", 0.1596, 0.7401, 0.5234], ["C", "2i", 0.1263, 0.138, 0.6815], ["C", "2i", 0.2974, 0.9723, 0.3269], ["C", "2i", 0.2917, 0.4579, 0.8723], ["C", "2i", 0.3243, 0.9005, 0.4026], ["C", "2i", 0.291, 0.5948, 0.213], ["C", "2i", 0.3448, 0.2651, 0.9759], ["C", "2i", 0.3648, 0.5317, 0.7981], ["C", "2i", 0.3644, 0.6667, 0.138], ["C", "2i", 0.4226, 0.3539, 0.9032], ["C", "2i", 0.4303, 0.4992, 0.2451], ["H", "2i", 0.1453, 0.8276, 0.5869], ["H", "2i", 0.0219, 0.6314, 0.5238], ["H", "2i", 0.1338, 0.4812, 0.9073], ["H", "2i", 0.1305, 0.6143, 0.247], ["H", "2i", 0.251, 0.2818, 0.58], ["H", "2i", 0.266, 0.6131, 0.7741], ["H", "2i", 0.301, 0.1559, 0.7161], ["H", "2i", 0.2571, 0.7408, 0.1112], ["H", "2i", 0.3342, 0.709, 0.5281], ["H", "2i", 0.4529, 0.042, 0.3004], ["H", "2i", 0.4746, 0.202, 0.0011], ["H", "2i", 0.5014, 0.9137, 0.4342], ["N", "2i", 0.1354, 0.2567, 0.0081], ["N", "2i", 0.1383, 0.8494, 0.8905], ["N", "2i", 0.1587, 0.9285, 0.8185], ["S", "2i", 0.2749, 0.0892, 0.1376], ["Cl", "2i", 0.3438, 0.4144, 0.3414]], "relaxed_in": "r²SCAN+rVV10", "starting_structure": "a measured one from the Crystallography Open Database"}, "ground_state": {"method": "r²SCAN+rVV10", "program": "dft", "energy_above_hull_meV_per_atom": 285, "magnetic_order": "none"}, "notes_on_the_results": {"notes": ["Electrons, whose edge lies at the zone-boundary point k = (0, 0.5, 0): 4.77 mₑ at 7° from [110], 35.5 at 16° from [1−10] and 130 normal to the ab plane, with a harmonic mean of 12.2. Their density-of-states mass, with all bands and valleys, is 9.65 mₑ. At the edge's own wavevector, the next band lies 0.20 eV higher. Among the states within 0.1 eV of the edge, that vertical distance falls to about 0.02 eV.", "The remaining notes are on the crystal's structure and ground state.", "Its volume ends 7% smaller than in the measured structure from which it began. The calculation leaves out thermal and zero-point expansion."], "on_the_method": {"known_error": "We have no test on crystals of molecules or on bands as narrow as its electrons' and holes', whose masses depend strongly on the functional, and whose real carriers often hop as small polarons."}}, "run_times": {"this_property": ["r²SCAN+rVV10 single point with band energies, 6 runs (66 atoms, 18 k-points): from 11 s (bands at 1 k-point) to 1.9 min (bands at 237 k-points) on 16 vCPUs (Intel Xeon), summing to 7.3 min.", "BoltzTraP2, band interpolation and Boltzmann transport (66 atoms, 4 bands, 539 irreducible k-points): 4 s on 4 vCPUs (AMD EPYC).", "Together these used 2.0 vCPU-hours."]}}